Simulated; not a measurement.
{"formula": "Ba2FeTeO6", "space_group": "I4/mmm", "property": "effective masses", "method": {"name": "r²SCAN+U without spin–orbit coupling or phonons, as the bare bands' conductivity masses, averaged over each edge's carriers at 300 K", "program": "The DFT code and BoltzTraP2 26.3.1"}, "notes": ["A carrier's mass is the harmonic mean over directions.", "The distance to the next band is the least at one k-point, among the states within 0.1 eV of the edge.", "The moments are held in their order, which a real crystal may have lost at 300 K. Another order, even of nearly the same energy, can halve or double a heavy mass.", "Values are capped at 50 mₑ. A heavier mass is only rough, and the interpolation's noise can make it far too light.", "These masses can depend strongly on the U, and with the same U two codes differed by a quarter in one of our tests. Real carriers in such a crystal may hop as small polarons, which are left out.", "The remaining notes are on the crystal's structure and ground state.", "In our tests on oxides, the gap in r²SCAN with a U missed measured ones by 0.5 eV on average, and was about as often too wide as too narrow.", "r²SCAN+U can choose the wrong magnetic order, or give one to a crystal that really has none.", "With a U, an order of the d orbitals can distort a crystal far more than it really does."], "caution": "Some of these results are doubtful; see the notes after them.", "structure": {"cell": {"a": 5.874, "c": 7.984}, "sites": [["Ba", "4d", 0, 0.5, 0.25], ["Fe", "2a", 0, 0, 0], ["Te", "2b", 0, 0, 0.5], ["O", "4e", 0, 0, 0.2553], ["O", "8h", 0.2675, 0.2675, 0]], "relaxed_in": "r²SCAN+U (U = 2.5 eV on Fe)", "starting_structure": "a calculated one from the Open Quantum Materials Database"}, "values": {"electron_mass_mₑ": 0.35, "electron_masses_by_direction_mₑ": {"in the ab plane": 0.33, "along c": 0.38}, "electron_density_of_states_mass_mₑ": 0.34, "effective_density_of_conduction_states_at_300_K_per_cm3": 5e+18, "distance_to_the_next_conduction_band_of_its_spin_eV": 1.38, "hole_mass_mₑ": 3.5, "hole_masses_by_direction_mₑ": {"in the ab plane": 2.3, "along c": "over 50"}, "hole_density_of_states_mass_mₑ": 5.1, "effective_density_of_valence_states_at_300_K_per_cm3": 2.9e+20, "distance_to_the_next_valence_band_of_its_spin_eV": 1.34}, "ground_state": {"method": "r²SCAN+U", "program": "dft", "energy_above_hull_meV_per_atom": 16, "magnetic_order": "antiferromagnetic"}, "notes_on_the_results": {"notes": ["Holes: 2.32 mₑ in the ab plane and 12000 along c, with a harmonic mean of 3.48. Their density-of-states mass, with all bands and valleys, is 5.13 mₑ. At the edge's own wavevector, the next band of its spin lies 1.38 eV lower. Among the states within 0.1 eV of the edge, that vertical distance falls to about 1.34 eV.", "The magnetic cell is twice as large as the crystal's primitive cell. That folds the bands, so the next band can be the same one, brought from another wavevector.", "The remaining notes are on the crystal's structure and ground state.", "The crystal's relaxation began in space group Fm-3m with 10 atoms in the primitive cell, and didn't keep that symmetry."], "on_the_method": {"known_error": "We have no test on magnets or on bands as narrow as its holes', whose masses depend strongly on the functional and the U, and whose real carriers often hop as small polarons."}}, "run_times": {"this_property": ["r²SCAN+U single point with band energies, 6 runs (20 atoms, 150 k-points, spin-polarised): from 13 s (bands at 30 k-points) to 46 s (bands at 320 k-points) on 16 vCPUs (AMD EPYC), summing to 2.5 min.", "BoltzTraP2, band interpolation and Boltzmann transport (20 atoms, 4 bands, 179 irreducible k-points): 5 s on 4 vCPUs (AMD EPYC).", "Together these used 41 vCPU-minutes."]}}